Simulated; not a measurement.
{"property": "capture of carriers at a defect's level", "host": "diamond", "formula": "C", "space_group": "Fd-3m", "defect": "Al on a site of C next to Si on a site of C", "symbol": "Al_C–Si_C", "level": "(-2/-3)", "series": ["Capture at the levels of Al_C–Si_C in diamond", "Capture at the (-2/-3) level of Al_C in diamond, alone and with a neighbouring defect", "Capture at the (-2/-3) level of Si_C in diamond, alone and with a neighbouring defect"], "method": "Every value is calculated by DFT, and not measured, in our plane-wave PAW DFT code. Each is under its method's name: the screened hybrid HSE06; DD-r²SCAN, which is r²SCAN with a share of 1/ε∞ = 0.173 of unscreened exact exchange; the middle-range hybrid HISS; or plain r²SCAN, whose gap is too narrow. The cell has 216 sites, on r²SCAN's lattice, with a shifted 2×2×2 k-mesh and smooth cutoffs centred on 390 eV (HSE06, DD-r²SCAN, HISS and r²SCAN). Each charge's start came from a search of many sites, shapes and spins in r²SCAN and HSE06, on an earlier build. HSE06 relaxed those starts. To find two states that a downhill path joins, one charge's structure is then given the other charge and relaxed. Each method relaxed both states at those spins, and followed each along the line through the minima, with closed shells kept unpolarised. Lower electronic states were searched for at both minima's structures, and not at the other points. The points take a looser SCF tolerance than the default, which moved a test's energy by under 0.2 meV. Where the carrier leaves its orbital on the defect, the difference of the two curves is extended as a straight line. Levels have Kumagai and Oba's correction (Phys. Rev. B 89, 195205), and count from that method's own band edges. Cross-sections follow Alkauskas, Yan and Van de Walle (Phys. Rev. B 90, 075202), on each method's anharmonic curves. All take HSE06's electron–phonon coupling with the bands within 26 meV of the edge, uncorrected for the cell's charge, and a point charge's Sommerfeld factor at HSE06's harmonic mean mass. That analysis is by our own code. There is no spin–orbit coupling, dispersion term, vibrational entropy or narrowing of the gap by vibrations.", "lab_check": {"result": "This kind missed most of the marks that were set before it was compared with measurements. Only its levels passed. The figures are HSE06's, mostly for Si, Ge and GaN, and no gate oxide or silicon nitride was checked.", "levels": "Passed in HSE06 and DD-r²SCAN, and missed in the other two. 55 of 57 were found, and missed by 0.13 eV on average (10% of the gap), and by up to 0.67. DD-r²SCAN's missed by 0.13, HISS's by 0.18 and r²SCAN's by 0.28. Differences within a host missed by 0.14 eV, which is 90% of their mean size, though those over 0.2 eV had the right sign in 93% of pairs. The only three in oxides (Ga₂O₃ and ZnO) were all about 0.4 eV too shallow (34 to 71% of their depth). HSE06's gaps of GaN and AlN are 8% too narrow, and the other hybrids' 5 to 16% too wide. Oxides' gaps may be further off.", "relaxation_energies": "Missed. 20 were too large by 0.17 eV on average (53% of the measured mean), as an offset and not a factor, and the other hybrids' were larger still. In GaN about 0.07 eV of that comes from how the measured ones are defined. Changes within a host were good to 28%, and those over 0.1 eV had the right sign in 96% of pairs. Ten phonon energies were 37% too low, largely as they leave out the ions beyond the cell.", "light": "Missed. All 16 energies were too low, by 0.45 eV on average (17%; DD-r²SCAN's missed by 12% and HISS's by 11%) and by up to 1.3 in ZnO, though changes over 0.2 eV within a host all had the right sign. Ten widths in GaN were within 11% on average, but their order was unreliable.", "cross_sections": "Missed badly. 30 of 44 got a value. The 16 that release under three times their relaxation energy were off by a median factor of 10, and by up to 10⁵. The other 14 were off by a median factor of about 6,000, and by up to 10¹⁰ or more, nearly all too low, as were all 7 at attractive centres.", "barriers": "Missed. The cross-sections' own had a value for only 11, which missed by 0.02 eV on average, or as much as their size. Of the 16 classical barriers on the curves, 8 were under 0.1 eV, and the rest were 0.12 to 2.3 eV. So a high barrier or a small cross-section here doesn't show that the real capture is slow."}, "known_error": "A random sample, of 69 levels of 25 defects, was repeated in HSE06 in a cell about twice as large, at one k-point. In gaps over 2 eV the levels moved by 0.3% of the gap on average, the relaxation energies by 1.5% of their mean and the barriers by 5% of theirs. In narrower gaps those were 1.3%, 7% and 27%, the last mostly in a few cases. Cross-sections typically moved under twofold, but at worst by over 10⁵ (in Ge). By the later, fuller set of those repeats, about one in nine distances between the minima, and one in seven Huang–Rhys factors, moved by 10% or more. Searching 26 crossings in all coordinates changed their barriers by about 20% of their mean, and lowered 5 by over 0.1 eV. In a small cell, VASP's HSE06 repeated 172 sums of the two relaxation energies to 0.3% of their mean in the wider gaps, and to 0.5% in the narrower. In one more it ended in another electronic state, and was 55% higher. A barrier that rests on an extended curve is rough. Searching 61 defects again, with three times the random moves, found a lower state at 7 of their 183 stable charges (4%).", "definitions": "Q is the mass-weighted distance along the straight line from the higher charge's minimum (x = 0) to the lower's (x = 1). A charge's relaxation energy is its energy at the other's structure above its own minimum. Its phonon energy is from the cell's curvature along Q about that minimum, and its Huang–Rhys factor counts the phonons in its relaxation. A barrier on the curves is the least classical energy at which the two states meet, with the carrier at its band's edge. Tunnelling or a crossing off the line can make a real activation energy far lower, and a repulsive centre's field adds to it. Marcus's is (released − λ)²/4λ, for the mean relaxation energy λ, where the two are within twofold. A capture is inverted if it releases more than the final charge's relaxation energy. Light's energies are vertical ones, between the level and that band's edge. They're given where they lie in the gap and both charges keep the carrier on the defect, and don't show that it glows. A width is at half height, for a Gaussian. It takes one vibration along the line for all those in the cell, and so is narrower than they would give wherever soft and stiff ones both take part. A cross-section is for direct capture by many phonons alone, into one final structure, and is the coefficient over √(3kT/m), with the density-of-states mass. It leaves out capture through excited or hydrogen-like states, other vibrations, Auger capture and light, so a real one can be far larger. The carrier is taken to be in its band, though many oxides trap holes by themselves. A host's atom between the sites, with an empty site beside it, has sometimes just swung aside by about 1 Å, with its bonds whole. A small v is a vacancy.", "notes_with_values_in_HSE06_unless_they_name_another_method": ["Some of these results are doubtful; see the notes after them."], "band_gap_eV": {"HSE06": 5.29, "DD-r²SCAN": 5.59, "HISS": 6.02, "r²SCAN": 4.36}, "level_above_valence_band_eV": {"HSE06": 5.24, "DD-r²SCAN": 5.43, "HISS": 5.7, "r²SCAN": 4.71}, "distance_between_the_minima_u½Å": {"HSE06": 0.93, "DD-r²SCAN": 0.92, "HISS": 0.95, "r²SCAN": 0.88}, "longest_move_of_an_atom_Å": {"HSE06": 0.13, "DD-r²SCAN": 0.13, "HISS": 0.13, "r²SCAN": 0.12}, "states": [{"charge": -2, "net_spin_μB": 1, "structure_in_HSE06": "One Al lies between the sites, with 9 C at 1.75 to 2.32 Å and 1 Si at 2.27 Å. One Si lies 0.35 Å from a 4-fold site of C, with 5 C at 1.80 to 2.00 Å and 1 Al at 2.27 Å. A 4-fold site of C is empty, 1.08 Å from the Al and 1.22 Å from the Si. Those two atoms are 2.27 Å apart. Of the host's other atoms, these have drawn apart: C–C from 1.54 to 2.46 Å and C–C from 1.54 to 2.25 Å.", "relaxation_energy_eV": {"HSE06": 0.42, "DD-r²SCAN": 0.45, "HISS": 0.49, "r²SCAN": 0.33}, "phonon_energy_meV": {"HSE06": 65, "DD-r²SCAN": 66, "HISS": 67, "r²SCAN": 65}, "Huang_Rhys_factor": {"HSE06": 6.4, "DD-r²SCAN": 6.8, "HISS": 7.3, "r²SCAN": 5.1}}, {"charge": -3, "net_spin_μB": 0, "structure_in_HSE06": "One Al lies between the sites, with 9 C at 1.78 to 2.30 Å and 1 Si at 2.28 Å. One Si lies 0.35 Å from a 4-fold site of C, with 5 C at 1.80 to 1.86 Å and 1 Al at 2.28 Å. A 4-fold site of C is empty, 1.09 Å from the Al and 1.22 Å from the Si. Those two atoms are 2.28 Å apart. Of the host's other atoms, these have drawn apart: C–C from 1.54 to 2.45 Å and C–C from 1.54 to 2.45 Å.", "relaxation_energy_eV": {"HSE06": 0.51, "DD-r²SCAN": 0.52, "HISS": 0.58, "r²SCAN": 0.44}, "phonon_energy_meV": {"HSE06": 72, "DD-r²SCAN": 73, "HISS": 75, "r²SCAN": 71}, "Huang_Rhys_factor": {"HSE06": 7.1, "DD-r²SCAN": 7.1, "HISS": 7.8, "r²SCAN": 6.2}}], "electron_capture": {"reaction": "Al_C–Si_C(-2) + e⁻ → Al_C–Si_C(-3)", "centre": "repulsive", "energy_released_eV": {"HSE06": 0.05, "DD-r²SCAN": 0.16, "HISS": 0.32, "r²SCAN": -0.36}, "barrier_rests_on_an_extended_curve_in": "r²SCAN", "barrier_on_the_curves_eV": {"DD-r²SCAN": 0.06, "HISS": 0.03}, "Marcus's_barrier_eV": {"HSE06": 0.09, "DD-r²SCAN": 0.06, "HISS": 0.02, "r²SCAN": 0.36}, "absorbed_light_that_frees_the_carrier_eV": {"HSE06": 0.47, "DD-r²SCAN": 0.61, "HISS": 0.81}, "doubts_on_the_cross_section": "A point charge overstates the repulsion of so heavy or weakly screened a carrier.", "direct_multiphonon_cross_section_at_300_K_cm²": {"HSE06": 2.1e-22, "DD-r²SCAN": 4e-22, "HISS": 4.1e-22, "r²SCAN": "under 1e-24"}, "its_range_among_the_hybrids_in_decades": 0.3, "in_HSE06": {"coupling_eV_per_u½Å": 0.085, "coupling_taken_at": "Al_C–Si_C(-2)", "Sommerfeld_factor_at_300_K": 1.8e-06, "coefficient_at_300_K_cm³_per_s": 3.5e-15, "cross_section_cm²": {"150 K": 2e-24, "450 K": 2.3e-21}, "its_activation_energy_near_300_K_eV": 0.16}}, "hole_capture": {"reaction": "Al_C–Si_C(-3) + h⁺ → Al_C–Si_C(-2)", "centre": "attractive", "energy_released_eV": {"HSE06": 5.24, "DD-r²SCAN": 5.43, "HISS": 5.7, "r²SCAN": 4.71}, "barrier_rests_on_an_extended_curve_in": "HSE06, DD-r²SCAN, HISS and r²SCAN", "barrier_on_the_curves_eV": {"HSE06": "over 2.5", "DD-r²SCAN": "over 2.5", "HISS": "over 2.5", "r²SCAN": "over 2.5"}, "Marcus's_barrier_eV": {"HSE06": "over 2.5", "DD-r²SCAN": "over 2.5", "HISS": "over 2.5", "r²SCAN": "over 2.5"}, "emitted_light_eV": {"HSE06": 4.83, "DD-r²SCAN": 4.98, "HISS": 5.21}, "its_width_at_0_K_eV": {"DD-r²SCAN": 0.37, "HISS": 0.41}, "doubts_on_the_cross_section": "In HSE06 the capture releases over three times its relaxation energy, where one vibration gives far too little, and other routes usually take over. An attractive centre often captures much faster through its hydrogen-like states.", "direct_multiphonon_cross_section_at_300_K_cm²": {"HSE06": "under 1e-24", "DD-r²SCAN": "under 1e-24", "HISS": "under 1e-24", "r²SCAN": "under 1e-24"}, "in_HSE06": {"coupling_eV_per_u½Å": 0.019, "coupling_taken_at": "Al_C–Si_C(-2)", "Sommerfeld_factor_at_300_K": 48.0}}, "agreement_between_methods": {"the_level_lies": {"in the gap's upper half": "HSE06, DD-r²SCAN and HISS", "outside the gap": "r²SCAN"}, "the_lower_barrier_on_the_curves_is": {"the electron's": "HSE06, DD-r²SCAN, HISS and r²SCAN"}, "the_electron's_capture_is": {"not inverted": "HSE06, DD-r²SCAN, HISS and r²SCAN"}, "the_hole's_capture_is": {"inverted": "HSE06, DD-r²SCAN, HISS and r²SCAN"}, "range_of_λ_among_the_hybrids_as_percent_of_its_mean": 15}, "atoms_in_HSE06": {"orbital_that_takes_the_carrier": "By Löwdin's projections at x = 0.5 and one k-point, which can make like atoms differ, it has 39% on C2 (mostly p) and 28% on C8 (mostly p), and 3% on the half of the atoms that is furthest from the defect.", "bonds_and_near_distances_that_change_most_Å_from_-2_to_-3": ["C2–C8 2.25 → 2.45", "C2–Si1 1.999 → 1.863", "C10–Al1 2.237 → 2.303", "C8–Al1 1.911 → 1.869", "C9–Al1 2.064 → 2.104", "C2–Al1 1.818 → 1.779", "C3–Al1 1.898 → 1.934"], "columns": "atom | place at x = 0, in Å from the defect's middle | move to x = 1, in Å | moments at x = 0 and 1, in μB", "nearest_atoms": ["Al1 | -0.62 0.55 -0.74 | 0.09 0.05 -0.05 | 0.05 0.00", "Si1 | 0.67 -0.66 0.68 | 0.04 0.02 -0.01 | 0.04 0.00", "C1 | -0.63 -1.19 -0.53 | 0.00 0.03 0.00 | 0.00 0.00", "C2 | 1.18 0.78 -0.62 | 0.04 -0.08 0.09 | 0.32 0.00", "C3 | -1.00 1.06 1.05 | 0.00 0.00 -0.02 | 0.00 0.00", "C4 | 1.86 -1.79 -0.05 | 0.01 -0.02 0.00 | 0.01 0.00", "C5 | -2.02 0.32 -1.91 | 0.01 0.01 0.00 | 0.00 0.00", "C6 | -0.13 -1.75 1.92 | 0.01 0.01 -0.01 | 0.00 0.00", "C7 | 1.78 0.20 1.89 | 0.02 -0.01 0.03 | 0.01 0.00", "C8 | -0.20 2.04 -1.86 | -0.06 0.04 -0.04 | 0.25 0.00", "C9 | -1.89 1.95 0.09 | 0.00 0.00 -0.01 | 0.01 0.00", "C10 | -2.79 1.07 -0.88 | 0.01 0.00 0.00 | 0.00 0.00"]}, "curves_in_HSE06": {"columns": "x | Q in u½Å | the cell's energy in eV above its own minimum, of Al_C–Si_C(-2) | of Al_C–Si_C(-3). Brackets mark a point that the curve leaves out, as one charge's electrons are changing their state there or before it, and a dash one that wasn't obtained.", "points": ["-2.85 | -2.64 | 2.003 | –", "-1.87 | -1.73 | 1.331 | (3.187)", "-1.19 | -1.10 | 0.587 | (2.174)", "-0.57 | -0.53 | 0.138 | 1.203", "0.00 | 0.00 | 0.000 | 0.511", "0.25 | 0.23 | 0.027 | 0.291", "0.50 | 0.46 | 0.109 | 0.131", "0.75 | 0.70 | 0.244 | 0.033", "1.00 | 0.93 | (0.417) | 0.000", "1.52 | 1.41 | (0.488) | 0.146", "2.04 | 1.89 | – | 0.610", "2.56 | 2.37 | – | 1.414", "3.09 | 2.86 | – | 2.620"]}, "host_crystal": {"primitive_cell_Å": ["0.0000 1.7799 -1.7799", "-1.7799 -1.7799 0.0000", "0.0000 1.7799 1.7799"], "supercell_matrix": [[-3, 0, 3], [-3, 0, -3], [-3, -6, -3]], "nearest_image_Å": 10.7, "means_over_directions_in_r²SCAN": {"optical_permittivity": 5.78, "static_permittivity": 5.78}, "masses_of_one_band_and_valley_in_HSE06": {"electron": {"density_of_states": 0.48, "harmonic_mean": 0.37}, "hole": {"density_of_states": 0.61, "harmonic_mean": 0.33}}}, "notes_on_the_results": {"notes_with_values_in_HSE06_unless_they_name_another_method": ["In Al_C–Si_C(-2), Al has left its site.", "Al_C–Si_C(-2) is never the lowest charge (a negative U), by at least 0.03 eV: -1 and -3 are equal at 5.27 eV from the valence band's edge.", "In Al_C–Si_C(-3), Al has left its site.", "In the search for starts this pair at -2 and -3 lay above its separated parts at every Fermi level, so there it isn't bound, and would last only while they can't move.", "In HSE06, DD-r²SCAN, HISS and r²SCAN the charge correction of Al_C–Si_C(-3) is large or fits poorly, so the level is less sure.", "In HSE06 and r²SCAN the carrier changes its orbital on the defect between the minima. The curves keep to one orbital, so barriers beyond that change are less sure.", "In r²SCAN the level lies outside the gap, so one of the two charges would give up its carrier to a band."]}, "run_times": ["HSE06 relaxation and search for lower electronic states in our DFT code, 3 runs (216 atoms): 22 to 39 s each on one H100.", "HSE06 in our DFT code: both charges' relaxations, the points of both curves, and the searches for lower electronic states (216 atoms): 190 s on one H100.", "HSE06 relaxation of the perfect supercell, and band edges in the primitive cell, in our DFT code (216 atoms): 9 s on one H200.", "HSE06 electron–phonon couplings with the band edges in our DFT code (216 atoms): 117 s on one H100.", "DD-r²SCAN in our DFT code: both charges' relaxations, the points of both curves, and the searches for lower electronic states (216 atoms): 188 s on one H100.", "DD-r²SCAN relaxation of the perfect supercell, and band edges in the primitive cell, in our DFT code (216 atoms): 15 s on one H200.", "HISS in our DFT code: both charges' relaxations, the points of both curves, and the searches for lower electronic states (216 atoms): 214 s on one H100.", "HISS relaxation of the perfect supercell, and band edges in the primitive cell, in our DFT code (216 atoms): 27 s on one H200.", "r²SCAN in our DFT code: both charges' relaxations, the points of both curves, and the searches for lower electronic states (216 atoms): 959 s on 32 vCPUs (AMD EPYC 9755).", "r²SCAN relaxation of the perfect supercell, and band edges in the primitive cell, in our DFT code (216 atoms): 27 s on 32 vCPUs (Intel Xeon)."]}